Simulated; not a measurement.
{"step": "RuCp(CO)2* → Ru(CO)2* + (Cp)*", "abbreviations": {"Cp": "cyclopentadienyl, C5H5"}, "face": "Ru(0001)", "about": "Part of a network of reactions for the thermal atomic layer deposition of Ru on itself. The slab was cut from the crystal at rev-vdW-DF2's lattice (a = 2.711, c = 4.276 Å), and is 6.4 Å thick, with its lowest 50% of atoms held. In rev-vdW-DF2's tests of this slab with Cl, CO and an adatom, a finer k-mesh than the energies' moved an energy of adsorption by up to 0.01 eV (0.5%), a wider cell (where the site was the same) by 0.01 eV (0.6%), and more held layers by 0.07 eV (3.3%), where the percentages are of those energies' mean size.", "method": "Plane-wave PAW DFT in our DFT code. rev-vdW-DF2 made the structures and vibrations, from starts that learned potentials proposed, and r²SCAN+rVV10, optB88-vdW and RPBE are single points on those structures. optB88-vdW is close kin to rev-vdW-DF2, so their agreement shows little, and RPBE has no dispersion, so it binds large fragments too weakly. A star marks what is adsorbed. Each fragment is alone in its cell on a clean face, where a film that grows is crowded and rough. Energies are electronic, with no zero-point energy unless they say so. The slab is Ru100, with its lowest 50 atoms held, in a cell of 1.59 nm² by 25 Å, with a dipole correction. Its k-mesh is 2×2 shifted for structures and 3×3 shifted for energies, which are extrapolated from a Gaussian smearing of 0.2 eV. Each energy had a search for lower electronic states. rev-vdW-DF2's also tested for a magnet, and the other methods have spin only where it found one. Wavenumbers are with the slab held still, so by the reduced mass the stretch of a bond to one of its atoms is too low, by up to about half where that atom is much the lighter. Reactants and products are each at their lowest found, and apart, from runs that aren't among those timed here. Atoms count as bonded within 1.22 times the sum of their covalent radii plus 0.1 Å, and hollows of different stacking aren't told apart.", "search": "The learned potential PET-MAD began 32 scans, and refined the lowest. Another learned potential climbed from 32 copies of the lowest tops. DFT tried 2 of the lowest paths, and a lower one may exist. Moves between sites and conformers are taken to be faster than the step. One calculator jumped between all these structures, which is the likely cause of any warning on its trajectory's energy.", "known_errors": ["Against 15 barriers of small molecules on Ru, Rh, Ir and NiAl, derived from measurements (three are those of functionals that match molecular beams, one of them RPBE), the mean absolute error was 0.41 eV (46% of the mean size) in rev-vdW-DF2, 0.50 (55%) in r²SCAN+rVV10, 0.35 (39%) in optB88-vdW and 0.16 (18%) in RPBE. On average rev-vdW-DF2 put the 7 from the gas 0.56 eV (77%) too low, the 5 splittings on the surface 0.29 eV (31%) too low and the 3 recombinations 0.28 eV (22%) too high. In rev-vdW-DF2, 29 differences between them of over 0.2 eV (0.87 on average) were 58% off, and 86% had the right sign. So rev-vdW-DF2 missed our pass mark (0.2 eV and 25%, with differences under 50% off and 85% right in sign). RPBE met it. Trends between faces are barely tested. No measured case had a halogen, a precursor or a large ligand, or was on Mo or a silicide.", "In all 26 whole reactions that were checked against tabulated enthalpies (of metal halides, carbonyls and RuO₄), all four methods put the way from the gaseous precursor to the film too far uphill, by a mean 1.6 to 1.9 eV a molecule (47% to 57% of the mean size). Their spread doesn't show this error, and how it's shared among the steps is unknown.", "A random 162 steps were searched again on PET-MAD alone, about three times as hard and from another seed. In rev-vdW-DF2 its top was over 0.1 eV lower (about 14% of a typical barrier) in 24, and that much higher in 11. Only 10 of the lower ones were converged saddles that lead to the products, and those were at most 0.5 eV lower.", "As a test of the program alone, VASP made r²SCAN+rVV10 single points on the same structures for 1099 steps of smaller fragments without spin. Its barriers differed from our DFT code's by a mean 0.004 eV (0.6% of their mean size), and by at most 0.03."], "outcome": "The top is a saddle that was converged on DFT's forces, with a negative curvature along its mode. DFT relaxations from its two sides gave the structures before and after it. Those could stop at 0.05 eV/Å, so either may be a shelf and no true minimum. It's the highest point of a path of several stages, not all of which DFT followed. The reactants are still whole on both sides of this saddle, so it only changes how they're bound. A further search went on from there towards the products, and its top lies 0.40 eV lower in rev-vdW-DF2.", "top_above_the_reactants_eV": {"rev-vdW-DF2": 1.19, "r²SCAN+rVV10": 1.34, "optB88-vdW": 1.09, "RPBE": 1.23, "range": "0.25 eV, 21% of their mean size (0.25 eV without RPBE)"}, "reaction_energy_eV": {"rev-vdW-DF2": -0.14, "r²SCAN+rVV10": -0.16, "optB88-vdW": -0.08, "RPBE": 0.38, "range": "0.54 eV, 284% of their mean size (0.08 eV without RPBE)", "signs": "differ, but only by RPBE's"}, "rates": {"about": "By transition-state theory, at kT/h over the highest in free energy of the top and the two sides, with no tunnelling, diffusion or count of equivalent paths. Where two fragments meet, a constant is per site, and is to be multiplied by both coverages. The adsorbate's atoms vibrate harmonically on a rigid slab, with imaginary modes and those under 50 cm⁻¹ raised to that, which understates the entropy of what is loosely bound.", "°C": [200, 300, 400], "forward": {"rev-vdW-DF2_zero_point_change_to_the_top_eV": -0.1, "rev-vdW-DF2_prefactor_over_the_top_at_300_°C_per_s": "2.4e+13", "log10_rate_constant_per_s": {"rev-vdW-DF2": [1.7, 3.8, 5.3], "r²SCAN+rVV10": [0.1, 2.5, 4.2], "optB88-vdW": [2.7, 4.6, 6.0], "RPBE": [1.2, 3.4, 5.0], "range": [2.6, 2.1, 1.8], "range_without_RPBE": [2.6, 2.1, 1.8]}}, "backward": {"rev-vdW-DF2_zero_point_change_to_the_top_eV": -0.01, "rev-vdW-DF2_prefactor_over_the_top_at_300_°C_per_s": "3.3e+13", "log10_rate_constant_per_s": {"rev-vdW-DF2": [-0.5, 2.0, 3.7], "r²SCAN+rVV10": [-2.4, 0.4, 2.4], "optB88-vdW": [1.1, 3.3, 4.8], "RPBE": [4.5, 6.1, 7.2], "range": [6.9, 5.7, 4.8], "range_without_RPBE": [3.5, 2.9, 2.4]}}}, "in_rev-vdW-DF2": {"apart": {"RuCp(CO)2*": "Ru to 3 Ru; C to 3 Ru (×2); O to 1 Ru (×2)", "Ru(CO)2*": "Ru to 3 Ru; C to 2 Ru; O to 1 Ru; C to 3 Ru", "(Cp)*": "C to 1 Ru (×5)"}, "along_the_path": {"before": {"eV_against_the_top_on_the_structures_mesh": -0.07, "parting_Ru1–C6_Å": 2.14, "bonded": "Ru to 4 Ru; C to 2 Ru; H to 1 Ru; C to 1 Ru (×2)"}, "top": {"eV_against_the_top_on_the_structures_mesh": 0.0, "parting_Ru1–C6_Å": 2.17, "bonded": "Ru to 4 Ru; C to 2 Ru; H to 1 Ru; C to 1 Ru (×2)"}, "after": {"eV_against_the_top_on_the_structures_mesh": -0.43, "parting_Ru1–C6_Å": 2.08, "bonded": "Ru to 3 Ru; C to 1 Ru (×5)"}}, "at_the_top": {"bonds_to_the_slab_Å": {"Ru1–Ru(s)": [2.53, 2.59, 2.99, 3.14], "C2–Ru(s)": [2.33, 2.35], "H3–Ru(s)": [1.99], "C4–Ru(s)": [2.35], "C10–Ru(s)": [2.18]}, "own_bonds_Å": {"C2–H3": 1.14, "C2–C4": 1.46, "Ru1–C6": 2.17, "C4–C6": 1.47, "Ru1–C8": 2.42, "C6–C8": 1.43, "C2–C10": 1.48, "C8–C10": 1.49, "Ru1–C12": 1.88, "C12–O13": 1.17, "Ru1–C14": 1.91, "C14–O15": 1.16}, "bader_charge_e": -0.44, "bader_charges_e": {"Ru1": 0.49, "C2": -0.21, "C4": -0.13, "C6": -0.12, "C8": -0.1, "C10": -0.13, "C12": 0.8, "O13": -1.11, "C14": 0.91, "O15": -1.12}, "work_function_eV": {"clean": 5.29, "with_it": 4.94}, "d_band_centre_of_the_bonded_atoms_when_clean_eV": -1.46, "largest_move_of_a_slab_atom_Å": 0.14, "wavenumbers_cm-1": "119i 32 60 69 75 97 115 140 153 165 217 237 253 360 391 419 448 476 500 544 593 713 741 756 788 812 857 888 916 967 982 1039 1060 1157 1223 1266 1288 1352 1860 1960 2490 2999 3083 3095 3113", "structure_Å": "Ru1 0.00 0.00 2.09; C2 3.55 0.59 1.86; H3 4.60 1.01 1.99; C4 2.47 1.37 2.45; H5 2.55 2.44 2.65; C6 1.71 0.48 3.34; H7 1.36 0.81 4.32; C8 2.07 -0.86 3.00; H9 1.81 -1.73 3.60; C10 3.30 -0.84 2.18; H11 4.13 -1.45 2.55; C12 -1.15 -1.43 2.53; O13 -1.73 -2.26 3.11; C14 -1.01 1.24 3.12; O15 -1.65 1.96 3.77; Ru(s) -1.87 -1.14 0.06; Ru(s) 0.85 -1.22 -0.03; Ru(s) -0.57 1.25 -0.03; Ru(s) 2.13 1.22 0.13; Ru(s) 4.88 1.19 0.03; Ru(s) 3.49 -1.20 0.04"}}, "notes": ["Whatever has over nine atoms other than H is in a wider cell than the rest. Each energy is taken against its own cell's clean slab."], "notes_on_the_results": {"doubts": ["Ru(CO)2* has a ligand that touches its Ru only by another atom than the usual C, which is 2.55 Å away."]}, "run_times": ["a search for a fragment's poses with the learned potential PET-MAD (115 atoms): 305 s on 16 vCPUs (AMD EPYC).", "a search for a step's saddles with the learned potential PET-MAD, 3 runs (115 atoms): 2,070 to 2,636 s each on 16 vCPUs (AMD EPYC).", "rev-vdW-DF2 search for a saddle and its ends in our DFT code, with the learned potential PET-MAD choosing the steps, 2 runs (115 atoms): 4,340 to 8,541 s each on 16 vCPUs (AMD EPYC).", "rev-vdW-DF2 relaxation of a slab in our DFT code (100 atoms): 82 s on 16 vCPUs (AMD EPYC).", "rev-vdW-DF2 single point on a slab in our DFT code, with a search for lower electronic states, 2 runs (100 atoms): 47 to 779 s each on 16 vCPUs (AMD EPYC).", "r²SCAN+rVV10 single point on a slab in our DFT code, with a search for lower electronic states, 2 runs (100 to 115 atoms): 266 to 502 s each on 16 vCPUs (AMD EPYC).", "optB88-vdW single point on a slab in our DFT code, with a search for lower electronic states, 2 runs (100 to 115 atoms): 78 to 149 s each on 16 vCPUs (AMD EPYC).", "RPBE single point on a slab in our DFT code, with a search for lower electronic states, 2 runs (100 to 115 atoms): 54 to 111 s each on 16 vCPUs (AMD EPYC).", "searches for saddles and their ends with a learned potential, and not DFT (115 atoms): 27 s on one shared H100.", "a run of our DFT code that needed more memory (115 atoms): 1,257 s on 16 vCPUs (AMD EPYC).", "rev-vdW-DF2 single point on a slab in our DFT code, with a search for lower electronic states (115 atoms): 452 s on 32 vCPUs (AMD EPYC).", "rev-vdW-DF2 force constants of an adsorbate by finite differences in our DFT code, 3 runs (115 atoms): 1,187 to 1,335 s each on 16 vCPUs (AMD EPYC)."]}